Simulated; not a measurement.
{"formula": "ZrMo2B4", "space_group": "Immm", "property": "plasma frequency and Fermi velocity", "method": {"name": "r²SCAN", "program": "The DFT code and BoltzTraP2 26.3.1", "known_error": "In our tests on 28 metals, its plasma frequencies missed the measured ones by 13% in the median and were mostly too high, most of all in the magnets Fe and FeSn, at 1.7 and 2.6 times the measured."}, "notes": ["BoltzTraP2 interpolated the bands from 1163 irreducible k-points. The sums over the Fermi surface are at 300 K, without spin–orbit coupling. The plasma frequency is Drude's, unscreened. All electrons are taken to have one mean free path λ, which isn't calculated. Correlations that make electrons heavier are left out."], "structure": {"cell": {"a": 3.131, "b": 3.291, "c": 13.93}, "sites": [["Zr", "2a", 0, 0, 0], ["Mo", "4j", 0.5, 0, 0.1881], ["B", "4i", 0, 0, 0.4308], ["B", "4j", 0.5, 0, 0.3634]], "relaxed_in": "r²SCAN", "starting_structure": "a calculated one from the Alexandria database"}, "values": {"plasma_frequency_eV": 5.52, "rms_fermi_velocity_1e5_m_per_s": 5.98, "resistivity_times_mean_free_path_1e-16_ohm_m2": 10.3, "lowest_plasma_frequency_eV": 5.26, "highest_plasma_frequency_eV": 5.67, "resistivity_times_mean_free_path_along_best_axis_1e-16_ohm_m2": 9.94, "resistivity_times_mean_free_path_along_worst_axis_1e-16_ohm_m2": 10.9}, "ground_state": {"method": "r²SCAN", "program": "dft", "energy_above_hull_meV_per_atom": 76, "magnetic_order": "none"}, "notes_on_the_results": {"notes": ["The plasma frequency is 5.67 eV along a, 5.63 along b and 5.26 along c, with a root mean square of 5.52. On their own k-mesh, these sums have 0.33 states per eV and atom at the Fermi level.", "The resistivity times λ is 9.94 × 10⁻¹⁶ Ω m² along a, 10.2 along b and 10.9 along c, with a harmonic mean of 10.3."]}, "run_times": {"this_property": ["r²SCAN single point with band energies, 3 runs (7 atoms, 640 k-points): from 14 s (bands at 320 k-points) to 18 s (bands at 192 k-points) on 4 vCPUs (AMD EPYC), summing to 48 s.", "r²SCAN single point with band energies, 2 runs (7 atoms, 640 k-points): 6 s (bands at 484 k-points) and 7 s (bands at 1,163 k-points) on 16 vCPUs (AMD EPYC).", "BoltzTraP2, band interpolation and Boltzmann transport, 3 runs (7 atoms, 4 bands): from 8 s (192 irreducible k-points) to 12 s (1,163 irreducible k-points) on 4 vCPUs (AMD EPYC), summing to 29 s.", "Together these used 8.6 vCPU-minutes."]}}